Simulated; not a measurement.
{"fragment": "Ru(CO)", "formula": "RuCO", "face": "RuAl(100)", "about": "Part of a network of reactions for the thermal atomic layer deposition of RuAl on itself. The slab was cut from the crystal at rev-vdW-DF2's lattice (a = 2.993 Å), and is 8.8 Å thick, with its lowest 57% of atoms held and Al outermost. In rev-vdW-DF2 it had the lowest surface energy of 8 endings of 5 low-index faces that aren't polar, each in its smallest cell, at chemical potentials midway between those of the film's equilibria with its two neighbouring solids. In rev-vdW-DF2's tests of this slab with Cl, CO and an adatom, a finer k-mesh than the energies' moved an energy of adsorption by up to 0.02 eV (0.9%), a wider cell (where the site was the same) by 0.02 eV (0.9%), and more held layers by 0.02 eV (1.2%), where the percentages are of those energies' mean size.", "method": "Plane-wave PAW DFT. rev-vdW-DF2 made the structures and vibrations, from starts that learned potentials proposed, and r²SCAN+rVV10, optB88-vdW and RPBE are single points on those structures. optB88-vdW is close kin to rev-vdW-DF2, so their agreement shows little, and RPBE has no dispersion, so it binds large fragments too weakly. A star marks what is adsorbed. Each fragment is alone in its cell on a clean face, where a film that grows is crowded and rough. Energies are electronic, with no zero-point energy unless they say so. The slab is Al48Ru36, with its lowest 48 atoms held, in a cell of 1.07 nm² by 27.5 Å, with a dipole correction. Its k-mesh is 2×2 shifted for structures and 3×3 for energies, which are extrapolated from a Gaussian smearing of 0.2 eV. Each energy had a search for lower electronic states. rev-vdW-DF2's also tested for a magnet, and the other methods have spin only where it found one. Free molecules and solids were relaxed in rev-vdW-DF2 too, in cells and meshes of their own, and each method has one cutoff for them and the slab. Atoms count as bonded within 1.22 times the sum of their covalent radii plus 0.1 Å, and hollows of different stacking aren't told apart. Wavenumbers are with the slab held still, so by the reduced mass the stretch of a bond to one of its atoms is too low, by up to about half where that atom is much the lighter.", "search": "The learned potential PET-MAD relaxed 112 starts, which were made by docking it at random sites. It then tried 64 changes to the lowest. Another learned potential relaxed 144 more starts. DFT relaxed 3 of the proposed structures.", "known_errors": ["Against 9 binding energies of H, O and small molecules on Ru, Rh and Ir, derived from measurements, the mean absolute error was 0.33 eV (29% of the mean size) in rev-vdW-DF2, 0.49 (43%) in r²SCAN+rVV10, 0.33 (29%) in optB88-vdW and 0.29 (25%) in RPBE. In rev-vdW-DF2, all of them were too strong. RPBE's error is mostly that of NH₃ and two alkanes, which it binds too weakly or not at all. In rev-vdW-DF2, 7 differences between them of over 0.2 eV (0.61 on average) were 25% off, and 100% had the right sign. So rev-vdW-DF2 missed our pass mark (0.2 eV and 25%, with differences under 50% off and 85% right in sign). Trends between faces are barely tested. No measured case had a halogen, a precursor or a large ligand, or was on Mo or a compound.", "In all 26 whole reactions that were checked against tabulated enthalpies (of metal halides, carbonyls and RuO₄), all four methods put the way from the gaseous precursor to the film too far uphill, by a mean 1.6 to 1.9 eV a molecule (47% to 57% of the mean size). Their spread doesn't show this error, and how it's shared among the steps is unknown.", "A random 75 early fragments were searched again, about three times as hard and from another seed. In rev-vdW-DF2 that found a state over 0.1 eV lower (3% of a mean formation energy) in 6 of them, by at most 0.8 eV. The larger ones among them had had about 50 to 65 starts on PET-MAD, where later ones have 112."], "formation_energy_eV": {"reaction": "Ru(solid) + CH4(g) + H2O(g) → Ru(CO)* + 3 H2(g)", "rev-vdW-DF2": 2.01, "r²SCAN+rVV10": 2.55, "optB88-vdW": 1.77, "RPBE": 1.86, "range": "0.78 eV, 38% of their mean size (0.78 eV without RPBE)", "signs": "agree"}, "in_rev-vdW-DF2": {"bonded": "Ru to 4 Al and 1 Ru", "bonds_to_the_slab_Å": {"Ru1–Al(s)": [2.47, 2.48, 2.48, 2.48], "Ru1–Ru(s)": [2.94]}, "own_bonds_Å": {"Ru1–C2": 1.9, "C2–O3": 1.16}, "bader_charge_e": -1.9, "bader_charges_e": {"Ru1": -1.58, "C2": 0.81, "O3": -1.12}, "work_function_eV": {"clean": 3.36, "with_it": 4.6}, "d_band_centre_of_the_bonded_atoms_when_clean_eV": -1.24, "largest_move_of_a_slab_atom_Å": 0.16, "wavenumbers_cm-1": "28 34 133 133 155 390 394 473 1934", "structure_Å": "Ru1 0.00 0.00 1.52; C2 0.00 0.01 3.42; O3 -0.01 0.03 4.58; Ru(s) 0.00 0.00 -1.42; Al(s) -0.40 2.00 0.12; Al(s) 2.00 0.40 0.12; Al(s) -2.00 -0.40 0.12; Al(s) 0.40 -2.01 0.12"}, "run_times": ["a search for a fragment's poses with the learned potential PET-MAD (87 atoms): 589 s on 16 vCPUs (AMD EPYC).", "relaxations with a learned potential, and not DFT (87 atoms): 17 s on one shared H100.", "rev-vdW-DF2 relaxation of a slab, 4 runs (84 to 87 atoms): 28 to 347 s each on 16 vCPUs (AMD EPYC, Intel Xeon).", "rev-vdW-DF2 single point on a slab, with a search for lower electronic states, 3 runs (84 to 87 atoms): 16 to 368 s each on 16 vCPUs (AMD EPYC).", "r²SCAN+rVV10 single point on a slab, with a search for lower electronic states, 2 runs (84 to 87 atoms): 105 to 175 s each on 16 vCPUs (AMD EPYC).", "optB88-vdW single point on a slab, with a search for lower electronic states, 2 runs (84 to 87 atoms): 30 to 62 s each on 16 vCPUs (AMD EPYC).", "RPBE single point on a slab, with a search for lower electronic states, 2 runs (84 to 87 atoms): 25 to 56 s each on 16 vCPUs (AMD EPYC).", "rev-vdW-DF2 force constants of an adsorbate by finite differences in the DFT code (87 atoms): 414 s on 16 vCPUs (AMD EPYC)."]}